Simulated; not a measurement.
{"formula": "PtAgAu4", "space_group": "Cmc2_1", "property": "Bader charges", "method": {"name": "r²SCAN, with Bader's analysis of the density", "program": "our DFT code", "known_error": "In our tests on over 100 crystals, our DFT code's and VASP's mean charges of an element differed by 0.01 e in the median, and by about 0.3 e at most, in perchlorates, where our DFT code's match a calculation with all the electrons."}, "notes": ["Sites are numbered by element in the order of the structure's list, and are given only where an element's atoms differ by 0.05 e or more.", "A Bader charge is not an oxidation state: in a salt it's usually smaller, and in an alloy it also counts how the atoms share the space.", "Our own script averages the atoms' charges, and gives any maximum of the density on a bond between two like atoms of a non-metal or metalloid to those atoms.", "Electrons between the atoms, as in an electride, count as an atom's unless the density has a maximum there.", "The values leave out spin–orbit coupling."], "structure": {"cell": {"a": 2.866, "b": 14.916, "c": 9.579}, "sites": [["Pt", "4a", 0, 0.1649, 0], ["Ag", "4a", 0, 0.2783, 0.2517], ["Au", "4a", 0, 0.0573, 0.7504], ["Au", "4a", 0, 0.171, 0.4992], ["Au", "4a", 0, 0.3874, 0.745], ["Au", "4a", 0, 0.4988, 0.9988]], "relaxed_in": "r²SCAN", "starting_structure": "a calculated one from the Alexandria database"}, "values": {"mean_charges_e": {"Pt": -0.18, "Ag": 0.28, "Au": -0.03}, "charges_of_unlike_sites_e": {"Au1": -0.03, "Au2": -0.05, "Au3": -0.03, "Au4": 0.01}, "mean_basin_volumes_Å3": {"Pt": 17.6, "Ag": 14.9, "Au": 17.5}}, "ground_state": {"method": "r²SCAN", "program": "our DFT code", "energy_above_hull_meV_per_atom": 25, "magnetic_order": "none"}, "run_times": {"this_property": ["Our DFT code, r²SCAN single point with Bader charges (12 atoms, 540 k-points): 15 s on 16 vCPUs (AMD EPYC)."]}}